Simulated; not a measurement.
{"formula": "CaAu3Si2", "space_group": "C2/m", "property": "orbital make-up of the electronic states", "method": {"name": "r²SCAN, with Löwdin's projections of the states", "program": "our DFT code", "known_error": "In our tests on 61 crystals, our DFT code and VASP agreed within 0.05 eV on a centre and 1 point on a share nine times in ten, but another choice of orbitals often changes a share by 10 to 60% of itself, and typically moves a centre by 0.1 eV, or by 0.3 for an early metal's d and 0.7 for a metal's p."}, "notes": ["Our DFT code projects the states on free atoms' orbitals, made orthogonal by Löwdin's method, and our own script averages over energy, so counts and shares are approximate.", "A shell's centre is the mean energy of the middle 80% of its filled states, over all its element's atoms, and its marks are the means around their 10% and 90% points. Its count includes its share of the bonds, so a formally empty shell has one too.", "Energies are from the Fermi level, and states are counted down to −12 eV, or −17 for Si 3p. A shell may have gaps between its marks, so its centre is a mean and needn't be a level. Weight in a distant band can pull a mark far out, and the centre too.", "Densities of states are of both spins, and are converged to about 5%, except beside narrow peaks and in dips. Those at the Fermi level are averaged over about 0.1 eV, so beside a steep edge they take in its tail.", "The rest of the states lies in shells that aren't named, such as most elements' outer s, or in no orbital, as between the atoms. Most metals' empty p shells aren't projected on, so their neighbours' counts and shares take in part of that weight.", "The empty d shell of Ca is projected on for the shares, and not for the counts.", "The d shell of Ca is wide enough to take in part of the neighbours' states, so its weight at the Fermi level can be too high.", "These states are calculated without spin–orbit coupling, which would split Au 5d."], "values": {"filled_shells": {"Au 5d": {"electrons_per_atom": 9.6, "centre_eV": -5.2, "lower_mark_eV": -6.7, "upper_mark_eV": -3.5}, "Si 3p": {"electrons_per_atom": 3.3, "centre_eV": -3.78, "lower_mark_eV": -7.2, "upper_mark_eV": -0.6}}, "states_at_the_fermi_level_per_eV_per_atom": 0.34, "mean_states_per_eV_per_atom_in_ranges_from_the_fermi_level": {"−1.5 to 0 eV": 0.38, "−0.3 to 0 eV": 0.36, "0 to 0.3 eV": 0.32, "0 to 1.5 eV": 0.26}, "shares_at_the_fermi_level_percent": {"Si 3p": 49, "Au 5d": 17, "Ca 3d": 14, "the rest": 20}, "states_at_the_fermi_level_per_eV_per_atom_of_its_element": {"Ca 3d": 0.28, "Au 5d": 0.12, "Si 3p": 0.5}}, "structure": {"cell": {"a": 15.899, "b": 4.227, "c": 7.575, "beta": 114.35}, "sites": [["Ca", "4i", 0.1546, 0, 0.0743], ["Au", "4i", 0.038, 0, 0.3496], ["Au", "4i", 0.3194, 0, 0.6114], ["Au", "4i", 0.3784, 0, 0.2584], ["Si", "4i", 0.1808, 0, 0.665], ["Si", "4i", 0.4883, 0, 0.8385]], "relaxed_in": "r²SCAN", "starting_structure": "a calculated one from the Alexandria database"}, "ground_state": {"method": "r²SCAN", "program": "our DFT code", "energy_above_hull_meV_per_atom": 52, "magnetic_order": "none"}, "notes_on_the_results": {"notes": ["Within 1.5 eV of the Fermi level the density of states, per eV and atom and averaged over about 0.1 eV, is highest (0.44) at −1.20 eV. Within 1.5 eV of the Fermi level it is lowest (0.18) at the upper end of that range."]}, "run_times": {"this_property": ["Our DFT code, r²SCAN single point with density of states, 2 runs (12 atoms, 405 k-points, 2,560-point k-mesh for the density of states): 60 to 79 s each on 16 vCPUs (AMD EPYC).", "Of these, the runs added for the analysis of the shells (methods run: r²SCAN) used 16 vCPU-minutes.", "Of these, the runs added for the analysis of the Fermi level (methods run: r²SCAN) used 21 vCPU-minutes.", "A calculation may also rest on runs that weren't added for it."]}}